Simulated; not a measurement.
{"material": "amorphous SiO₂/largely crystalline HfO₂ with an oxide layer of 75% Ga and 25% Ba", "family": "dipole layers between amorphous silica and largely crystalline hafnia", "design": {"dopant": "Ga", "codopant": "Ba", "share": 25}, "added_cations_1e14_per_cm2": {"Ba": 1.81, "Ga": 5.44}, "method": "Learned potentials made this structure. NEP89 quenched the two films, and PET-MAD relaxed them, and then, with every mass set to 25 u, melted the middle of the stack at 5000 K, held it at 3200 K for 4.5 ps, cooled it to 1400 K in 9 ps and then to 100 K, and relaxed it. r²SCAN at 500 eV (PAW, Γ point, dipole correction) then relaxed it for up to 12 steps, towards 0.12 eV/Å. Atoms tagged 0 stayed where the potentials put them, and those tagged 2 moved as one body. The undoped stacks' and crystalline oxides' values were calculated beforehand in the DFT code, with the same PAW files. A threshold shift is the vacuum step of a blank, which is the same stack with a layer of HfO₂, less this stack's.", "check_against_measurements": "This method missed its check: for six elements, differences between mean shifts were 0.32 V off, where 0.25 was allowed and predicting no change gives 0.44. That supports a large change's direction, and not its size. The other quantities are unchecked. No measured shift was compared for Ba. No measured shift was compared for Ga.", "limits": "There is no silicon channel, gate metal or fixed charge, and the layer was put at the interface by hand. The potentials have no explicit long-range electrostatics. PET-MAD's energies favour large dipoles more than r²SCAN's do, so it probably exaggerates differences between layers. The slab's free faces can set its gap. The melt's height is fixed by an assumed volume for each oxide, which the added thickness mostly repeats.", "note": "This is one small glass. Its step scatters from glass to glass by 0.6 to 1.2 V, depending on the layer, so only the mean of many is a prediction. A state's shares are as the DFT code divides it among the atoms, and another division would give other shares.", "zero_of_the_shifts": "The blank only adds HfO₂ to HfO₂, which should shift nothing, yet its vacuum step lies 0.26 ± 0.05 V from that of the stack with no layer, for an unknown cause. So the zero of these shifts is unsure by about that much, and those from the blank were mostly more negative than the measured ones.", "threshold_shift_of_all_cells_V": {"mean": -0.39, "standard_error": 0.079, "cells": 128, "mean_from_the_stack_with_no_layer": -0.126}, "r2SCAN": {"vacuum_step_hafnia_less_silica_eV": -2.377, "slab_gap_eV": 2.788, "highest_filled_state_shares": {"O": 0.94, "Si": 0.05, "Hf": 0.0, "Ga": 0.0, "Ba": 0.01}, "lowest_empty_state_shares": {"O": 0.43, "Si": 0.0, "Hf": 0.49, "Ga": 0.07, "Ba": 0.0}, "threshold_shift_V": 1.026, "largest_force_left_eV_per_angstrom": 0.096, "dopants": {"Ba": {"effective_coordination_number": 3.9, "oxygen_bond_angstrom": 2.568, "share_of_its_oxygens_on_Si": 0.62, "share_of_its_oxygens_on_Hf": 0.38}, "Ga": {"effective_coordination_number": 4.04, "oxygen_bond_angstrom": 1.876, "share_of_its_oxygens_on_Si": 0.23, "share_of_its_oxygens_on_Hf": 0.68}}, "Si_O_Si_bridges": 44, "oxygens_on_one_Si": 8, "O_O_bonds": 0}, "structure_from_the_learned_potentials": {"cell_angstrom": [10.5, 10.5, 29.0], "elements": "O O O O Si O O Si O Si O Si O O O O O Si Si O O Si Si Si O Si O O O Si O O O Si Si O O O Si O Si O O Si O Si O O Si O O O O O Si O O O O O O Si O Si Si O O O Si O O Si O O Hf O O O O O Hf O Hf Hf O O O Hf Hf O Hf Hf O O Hf Hf O O O O O O O O O Hf O O Hf Hf O O O O O O O Hf O O O Hf Hf Hf O Hf Hf O O O Hf O O O Hf O O O Hf O Hf O Hf O Ga Ga O Ba O O Ga Ga Ga O O O Ba Ga O O O O O", "tags": "1110101011001110101010100111111101010000011100000000000110011100111100011122121222121121222221111111221212212122121121211121112222122112211121221111111111111111111", "positions_angstrom": [[1.744, 6.004, 13.905], [7.73, 8.221, 9.918], [8.301, 4.203, 11.398], [5.884, 2.443, 5.712], [0.616, 1.799, 11.784], [0.564, 1.267, 5.627], [7.013, 2.07, 12.38], [8.22, 1.629, 8.512], [8.93, 6.055, 9.577], [3.17, 5.958, 10.359], [4.979, 0.571, 7.478], [3.121, 4.092, 7.895], [6.456, 8.875, 12.231], [0.496, 9.029, 10.064], [0.677, 6.763, 16.394], [8.508, 2.124, 5.473], [9.123, 9.133, 11.915], [9.2, 8.319, 6.09], [1.639, 8.288, 9.215], [8.0, 7.351, 5.484], [5.528, 0.85, 10.073], [5.835, 0.018, 8.731], [7.738, 8.353, 11.544], [1.862, 1.843, 8.99], [3.276, 1.653, 5.844], [4.363, 8.064, 9.116], [8.367, 1.996, 10.033], [3.391, 4.832, 9.274], [10.438, 5.758, 11.811], [0.433, 6.647, 13.097], [4.566, 3.057, 11.534], [1.857, 6.806, 9.898], [7.012, 6.582, 7.761], [8.956, 5.613, 11.137], [3.934, 6.487, 6.382], [3.089, 9.015, 9.461], [9.583, 1.3, 7.709], [5.411, 6.386, 5.688], [4.66, 1.943, 6.662], [0.157, 7.94, 5.44], [6.974, 6.236, 6.159], [0.857, 0.188, 12.103], [3.167, 1.68, 9.901], [8.231, 2.553, 11.557], [1.915, 0.639, 7.898], [9.534, 1.0, 6.106], [1.792, 3.168, 8.027], [2.84, 7.321, 5.523], [8.152, 7.243, 8.721], [7.395, 0.229, 8.324], [2.162, 9.77, 5.637], [4.149, 7.168, 7.824], [7.429, 4.682, 5.841], [3.195, 5.057, 6.607], [1.643, 8.293, 6.02], [4.09, 0.596, 12.292], [4.434, 7.029, 10.37], [9.048, 9.944, 5.839], [7.467, 2.858, 7.754], [7.971, 6.686, 12.019], [3.206, 5.323, 11.822], [4.347, 1.515, 11.021], [4.41, 3.12, 7.751], [1.981, 0.748, 6.253], [4.302, 4.292, 12.533], [0.703, 1.934, 10.135], [5.631, 8.949, 8.866], [9.627, 2.131, 12.259], [7.337, 3.072, 6.146], [9.196, 7.953, 7.693], [1.437, 8.235, 7.617], [0.202, 9.288, 11.659], [4.281, 5.789, 19.324], [3.995, 3.345, 19.919], [2.207, 0.535, 23.132], [0.455, 6.934, 23.556], [0.853, 1.153, 15.863], [2.21, 9.782, 21.547], [7.168, 0.49, 19.018], [5.708, 9.789, 21.544], [9.206, 0.536, 23.13], [5.708, 7.262, 21.745], [9.038, 10.048, 19.383], [5.707, 0.539, 23.128], [7.438, 5.87, 19.712], [9.288, 3.602, 17.504], [5.707, 2.012, 21.738], [7.684, 2.12, 17.82], [7.458, 8.376, 22.028], [7.458, 4.493, 23.501], [5.707, 5.788, 23.133], [0.459, 3.121, 22.03], [3.958, 4.492, 23.504], [0.511, 3.562, 19.736], [7.443, 7.245, 18.321], [0.565, 2.398, 17.348], [7.422, 8.622, 19.932], [6.097, 7.124, 14.609], [9.064, 6.138, 17.594], [3.835, 1.043, 16.475], [0.457, 4.491, 23.501], [9.208, 7.257, 21.735], [3.867, 8.584, 19.902], [7.46, 6.936, 23.555], [5.601, 8.268, 18.013], [7.458, 3.126, 22.027], [2.207, 7.254, 21.741], [0.45, 9.037, 19.794], [3.956, 8.374, 22.031], [9.227, 4.688, 19.387], [7.458, 9.743, 23.503], [0.456, 9.741, 23.498], [7.587, 3.337, 19.826], [2.207, 2.004, 21.74], [7.944, 4.891, 14.852], [2.077, 6.425, 18.658], [3.955, 6.934, 23.56], [5.802, 4.508, 19.328], [9.208, 2.007, 21.74], [5.68, 2.963, 17.95], [2.268, 8.847, 17.79], [9.631, 5.316, 15.756], [3.957, 3.125, 22.029], [2.278, 10.394, 16.315], [5.675, 5.04, 12.799], [2.386, 4.598, 19.43], [2.207, 5.785, 23.133], [5.707, 4.54, 21.546], [3.957, 1.684, 23.556], [3.959, 9.743, 23.505], [2.329, 9.996, 19.476], [7.456, 1.686, 23.553], [9.205, 9.785, 21.545], [2.522, 8.877, 15.012], [5.638, 9.755, 19.43], [9.208, 4.534, 21.543], [0.457, 1.682, 23.559], [10.384, 6.239, 19.758], [0.324, 7.419, 18.272], [6.287, 5.71, 17.466], [9.207, 5.787, 23.127], [9.572, 1.184, 18.384], [0.458, 8.371, 22.027], [2.21, 4.533, 21.548], [5.423, 6.369, 16.033], [2.189, 7.13, 15.455], [4.138, 0.595, 19.2], [5.706, 1.787, 14.341], [2.441, 3.329, 17.804], [0.62, 3.904, 15.508], [3.742, 7.304, 18.351], [7.051, 5.878, 13.602], [1.797, 3.882, 14.057], [9.06, 8.648, 17.981], [1.671, 0.868, 18.267], [3.641, 3.894, 13.994], [4.084, 8.679, 12.737], [3.979, 2.128, 18.03], [7.429, 1.451, 16.143], [0.941, 8.102, 12.533], [1.574, 2.789, 12.619], [3.695, 6.656, 16.479], [9.77, 6.632, 14.191]]}, "structure_after_r2SCAN": {"cell_angstrom": [10.5, 10.5, 29.0], "elements": "O O O O Si O O Si O Si O Si O O O O O Si Si O O Si Si Si O Si O O O Si O O O Si Si O O O Si O Si O O Si O Si O O Si O O O O O Si O O O O O O Si O Si Si O O O Si O O Si O O Hf O O O O O Hf O Hf Hf O O O Hf Hf O Hf Hf O O Hf Hf O O O O O O O O O Hf O O Hf Hf O O O O O O O Hf O O O Hf Hf Hf O Hf Hf O O O Hf O O O Hf O O O Hf O Hf O Hf O Ga Ga O Ba O O Ga Ga Ga O O O Ba Ga O O O O O", "tags": "1110101011001110101010100111111101010000011100000000000110011100111100011122121222121121222221111111221212212122121121211121112222122112211121221111111111111111111", "positions_angstrom": [[1.683, 5.932, 13.808], [7.739, 8.231, 9.906], [8.252, 4.192, 11.392], [5.884, 2.443, 5.712], [0.613, 1.773, 11.772], [0.564, 1.267, 5.627], [7.02, 2.032, 12.349], [8.22, 1.629, 8.512], [8.912, 6.027, 9.534], [3.158, 5.955, 10.337], [4.979, 0.571, 7.478], [3.121, 4.092, 7.895], [6.455, 8.845, 12.231], [0.479, 9.028, 10.044], [0.596, 6.704, 16.239], [8.508, 2.124, 5.473], [9.108, 9.131, 11.914], [9.2, 8.319, 6.09], [1.635, 8.293, 9.207], [8.0, 7.351, 5.484], [5.53, 0.849, 10.072], [5.835, 0.018, 8.731], [7.736, 8.35, 11.526], [1.862, 1.843, 8.99], [3.276, 1.653, 5.844], [4.357, 8.062, 9.11], [8.405, 1.991, 10.03], [3.4, 4.824, 9.272], [10.426, 5.699, 11.714], [0.386, 6.592, 12.997], [4.558, 3.012, 11.566], [1.849, 6.808, 9.886], [7.012, 6.582, 7.761], [8.927, 5.58, 11.081], [3.934, 6.487, 6.382], [3.086, 9.011, 9.476], [9.583, 1.3, 7.709], [5.411, 6.386, 5.688], [4.66, 1.943, 6.662], [0.157, 7.94, 5.44], [6.974, 6.236, 6.159], [0.82, 0.165, 12.104], [3.174, 1.697, 9.885], [8.239, 2.543, 11.546], [1.915, 0.639, 7.898], [9.534, 1.0, 6.106], [1.792, 3.168, 8.027], [2.84, 7.321, 5.523], [8.152, 7.243, 8.721], [7.395, 0.229, 8.324], [2.162, 9.77, 5.637], [4.149, 7.168, 7.824], [7.429, 4.682, 5.841], [3.195, 5.057, 6.607], [1.643, 8.293, 6.02], [4.048, 0.542, 12.246], [4.43, 7.014, 10.359], [9.048, 9.944, 5.839], [7.467, 2.858, 7.754], [7.967, 6.677, 11.957], [3.159, 5.29, 11.788], [4.334, 1.49, 11.0], [4.41, 3.12, 7.751], [1.981, 0.748, 6.253], [4.284, 4.292, 12.491], [0.705, 1.904, 10.132], [5.624, 8.952, 8.886], [9.647, 2.18, 12.264], [7.337, 3.072, 6.146], [9.196, 7.953, 7.693], [1.437, 8.235, 7.617], [0.181, 9.269, 11.635], [4.168, 5.731, 19.118], [3.893, 3.301, 19.704], [2.095, 0.516, 22.91], [0.343, 6.915, 23.335], [0.753, 1.095, 15.636], [2.099, 9.763, 21.326], [7.063, 0.436, 18.786], [5.596, 9.77, 21.323], [9.094, 0.518, 22.908], [5.596, 7.244, 21.524], [8.926, 9.998, 19.151], [5.595, 0.52, 22.907], [7.324, 5.838, 19.518], [9.186, 3.557, 17.298], [5.595, 1.994, 21.517], [7.59, 2.071, 17.6], [7.346, 8.357, 21.806], [7.346, 4.475, 23.28], [5.595, 5.77, 22.912], [0.347, 3.103, 21.808], [3.847, 4.474, 23.283], [0.404, 3.519, 19.54], [7.332, 7.189, 18.113], [0.463, 2.332, 17.114], [7.307, 8.58, 19.714], [6.044, 7.108, 14.516], [8.962, 6.084, 17.42], [3.744, 0.971, 16.264], [0.346, 4.473, 23.28], [9.096, 7.238, 21.514], [3.766, 8.542, 19.694], [7.349, 6.917, 23.334], [5.49, 8.206, 17.804], [7.346, 3.107, 21.806], [2.096, 7.236, 21.52], [0.342, 9.0, 19.576], [3.844, 8.355, 21.81], [9.118, 4.646, 19.178], [7.346, 9.725, 23.282], [0.344, 9.722, 23.277], [7.476, 3.303, 19.616], [2.096, 1.986, 21.519], [7.852, 4.853, 14.741], [1.969, 6.389, 18.503], [3.843, 6.916, 23.338], [5.696, 4.459, 19.1], [9.097, 1.989, 21.519], [5.579, 2.895, 17.726], [2.196, 8.793, 17.582], [9.553, 5.238, 15.614], [3.845, 3.106, 21.808], [2.178, 10.343, 16.095], [5.64, 5.093, 12.66], [2.282, 4.545, 19.211], [2.095, 5.766, 22.912], [5.595, 4.522, 21.325], [3.845, 1.666, 23.334], [3.847, 9.724, 23.284], [2.228, 9.952, 19.252], [7.344, 1.667, 23.332], [9.093, 9.766, 21.324], [2.468, 8.796, 14.849], [5.538, 9.709, 19.205], [9.096, 4.516, 21.322], [0.345, 1.664, 23.338], [10.27, 6.197, 19.572], [0.211, 7.372, 18.092], [6.188, 5.611, 17.286], [9.095, 5.769, 22.906], [9.474, 1.129, 18.175], [0.346, 8.352, 21.806], [2.098, 4.515, 21.327], [5.31, 6.257, 15.854], [2.112, 7.066, 15.309], [4.036, 0.545, 18.976], [5.628, 1.658, 14.207], [2.347, 3.263, 17.592], [0.563, 3.839, 15.384], [3.63, 7.256, 18.155], [7.014, 5.886, 13.493], [1.803, 3.864, 13.983], [8.943, 8.595, 17.769], [1.57, 0.804, 18.031], [3.655, 3.931, 13.979], [4.074, 8.61, 12.648], [3.877, 2.075, 17.804], [7.396, 1.327, 15.958], [0.905, 8.051, 12.477], [1.624, 2.721, 12.594], [3.595, 6.557, 16.317], [9.702, 6.57, 14.068]]}, "run_times": ["melt and quench of 2 cells with the learned potential PET-MAD, 64 runs (163 atoms): 2,168 to 7,586 s each on 4 vCPUs (AMD EPYC, Intel Xeon).", "r²SCAN relaxation, 128 runs (163 atoms): 116 to 710 s each on 16 vCPUs (AMD EPYC, Intel Xeon).", "HSE06 single point, 4 runs (163 atoms): 454 to 679 s each on 16 vCPUs (AMD EPYC)."]}